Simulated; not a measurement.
{"property": "binding of a point defect to a dislocation", "host": "SiC", "host_structure": "4H", "dislocation": "basal 90° Shockley partial", "burgers_vector": "1/3⟨1-100⟩, 1.78 Å long", "line": "⟨11-20⟩", "glide_plane": "(0001)", "core": "C core", "form": "glide set, with the single-period reconstruction, which in r²SCAN lies 0.08 eV/Å above the lowest form found", "defect": "interstitial B", "series": ["Interstitials at the basal 90° Shockley partial (C core; single period) in 4H-SiC, by defect", "Interstitial B at the dislocations of 4H-SiC, by dislocation"], "definition": "The defect's energy in the perfect crystal less that at its best place found at the core, each over the same cell without it, so that a positive value means attraction. The defect is defined by the atoms added and removed, and may take any shape. The main value has the Fermi level at the middle of each method's own gap, and on each side the charge that HSE06 makes stable there, among those found. The cores' own bands keep their filling.", "cell": "A periodic cell of 896 atoms, 12.3 Å long along the line, has two straight dislocations of opposite sign, joined by a ribbon of single Shockley stacking fault. Each lies 19 Å from the nearest other, and the cell was strained to cancel its mean stress, except along the line. The two cores are chemically unlike. One dislocation takes the defect.", "method": "Plane-wave PAW DFT in our DFT code, at 0 K, with no vibrations or spin–orbit coupling. Every run has a cutoff of 330 eV (the middle of its fade, and below the program's default for many elements) and Gaussian smearing of 0.01 eV. r²SCAN relaxed the structures, at its own lattice. The values in HSE06 and a dielectric-dependent r²SCAN hybrid (15.1% exact exchange, which is 1/ε∞ in r²SCAN) are single points on those. Each supercell's energy follows our DFT code's search for lower electronic states, magnetic ones included. The reference is a perfect supercell of 896 atoms with the same length along the line. Forces are under 0.02 eV/Å, at the k-point (¼, ¼, ¼). Charged cells have Kumagai and Oba's correction, with r²SCAN's static permittivity (a mean of 10.0), and the two cells are aligned by the potential at the atoms farthest from the cores. A charge counts only where our own test finds its carriers bound to the defect, and not spread through the cell or along a core. A carrier that only a hybrid's own relaxation would trap is missed.", "search": "At the core the learned potential PET-MAD made 96 relaxations, from unlike hollows and other places and from random leaps. At each charge of the main search another learned potential relaxed 76 starts. In 184 more in all, the interstitial had changed places with a near atom. DFT relaxed 20 structures: the lowest of those, and at other charges its own lowest and some with a bond opened. The perfect crystal was searched likewise, with 31 in DFT.", "known_errors": "This kind of calculation missed its small check against measurements. In Si, r²SCAN binds neutral O 44% and neutral B 90% more strongly than measured, and neutral Au 53% more weakly, though measurements average over sites. A weaker check of sites, mostly against images of nitride alloys, passed with 9 of 10: in eight cases in GaN, AlN and diamond (four from one experiment) r²SCAN puts the solute on the observed side of the core, as its size alone would, and in GaN it picks the dislocation that gathers more Al, but not the one that gathers more Mg. Binding energies in other hosts, and the charge levels, are unchecked. In 15 repeats, a cell with 1.8 times the atoms changed r²SCAN's binding by 0.025 eV (3%) on average, and by up to 0.08 eV (20%) for a charged dopant in GaAs. In 5, a longer line changed it by 0.016 eV (1%) on average. In 29 random cases, two searches from different seeds, one twice as wide and neither with exchanges of atoms, gave main values within 0.05 eV in 25. For a vacancy and an interstitial in SiC they differed by 0.6 and 0.7 eV (19 and 66%). In 6 cases the energy at some charge differed by over 0.1 eV, so the other charges and the levels are less sure. On 67 bindings in 14 semiconductors, r²SCAN in VASP differed by 0.024 eV (2%) on average, and at most by 0.18 eV (43%), for Cu in InP. That leaves out five in which VASP ended in another spin state, and those in which it gave no value. In 58 tests of r²SCAN, PBEsol and RPBE on small cells, these settings gave forces within 0.5% of those at 600 eV with the default cores.", "doubts": ["Some of these results are doubtful; see the notes after them."], "charge": {"at_the_core": 0, "in_the_perfect_crystal": 1}, "binding_energy_eV": {"r²SCAN": 5.35, "HSE06": 4.91, "dielectric-dependent r²SCAN hybrid": 5.46}, "by_charge": {"+3": {"r²SCAN at the core": "changes the other dislocation's bonds, probably by passing carriers to it", "r²SCAN in the perfect crystal": "4 C at 1.74–1.75 Å, 0.0 μB"}, "+2": {"r²SCAN at the core": "not calculated", "r²SCAN in the perfect crystal": "3 C at 1.67 Å, 1.0 μB"}, "+1": {"r²SCAN at the core": "2 C at 1.40–1.41 Å, 0.0 μB", "r²SCAN in the perfect crystal": "3 C at 1.74 Å, 0.0 μB", "binding_eV": {"r²SCAN": 4.84, "HSE06": 4.71}}, "0": {"r²SCAN in the perfect crystal": "1 C + 1 Si at 1.39–1.87 Å, 1.0 μB", "binding_eV": {"r²SCAN": 6.44}}, "−1": {"r²SCAN at the core": "3 C at 1.47–1.62 Å, 0.0 μB", "r²SCAN in the perfect crystal": "1 C + 1 Si at 1.45–1.88 Å, 0.0 μB", "binding_eV": {"r²SCAN": 7.07, "HSE06": 6.61}}, "−2": {"r²SCAN in the perfect crystal": "not calculated"}, "−3": {"r²SCAN at the core": "leaves electrons in a band", "r²SCAN in the perfect crystal": "leaves electrons in a band"}}, "by_place": {"about": "r²SCAN's binding at each unlike place that it relaxed, with the charge +1 there and in the perfect crystal. It leaves out 3 where the defect didn't hold that charge or the other dislocation changed, which may be lower.", "columns": ["x from the core's middle (Å)", "y", "the clean site's volume (% over the crystal's)", "nearest atoms", "binding (eV)"], "rows": [[-2.6, 0.0, -1.1, "2 C at 1.40–1.41 Å", 4.84], [2.5, 0.0, -0.4, "2 C at 1.40 Å", 4.8], [0.0, 0.0, -3.3, "2 C at 1.39 Å", 4.75]]}, "structures_in_r²SCAN": {"about": "Of the main states. Atoms are given in Å from the guest, with z along the line, and at the core y normal to (0001). The crystal's nearest neighbours are 1.89 Å apart. An interstitial's clean site is the six nearest atoms of the clean cell. A Löwdin charge depends on its basis, and suits only a comparison of the two places.", "clean_core": {"period_ang": 3.08, "in_6.16_ang_of_line": {"rings_of_3_4_5_or_7_atoms": {"5": 2, "7": 6}, "atoms_without_their_four_usual_neighbours": {"C bonded to 1 C and 3 Si": 4}}, "shortest_and_longest_bonds_ang": {"Si–C": [1.82, 1.99], "C–C": [1.72, 1.72]}, "least_and_greatest_bond_angle_deg": [96, 134]}, "at_the_core": {"ang_from_the_core's_middle": 0.3, "side": "level with its middle", "clean_site's_Voronoi_volume_percent_over_the_crystal's": -3.5, "electron's_potential_energy_at_the_clean_site_over_the_far_atoms'_eV": -0.35, "nearest_atoms": "3 C at 1.48–1.63 Å", "host_atoms_that_moved_over_0.3_bonds": 2, "Lowdin_charge_e": 0.16, "moment_added_to_the_cell_muB": 1.0, "guest's_Hirshfeld_moment_muB": 0.01, "atoms": ["B 0.00 0.00 0.00", "C 1.46 -0.12 0.17", "C -0.96 -0.06 1.27", "C -0.85 -0.05 -1.39", "Si -1.88 0.75 -0.07", "Si 1.56 -1.98 0.11", "Si 2.11 0.64 -1.37", "Si -1.00 -1.92 -1.49", "Si -1.03 -1.92 1.52", "Si 1.88 0.62 1.82", "C -1.27 2.57 0.00", "C 0.71 -2.59 -1.42", "C 0.70 -2.56 1.64", "C -1.89 -2.55 0.01", "Si 0.69 3.10 0.08", "C 1.50 -0.13 -2.87", "Si -1.50 0.67 2.88", "C 1.70 2.52 -1.43"]}, "in_the_perfect_crystal": {"nearest_atoms": "3 C at 1.74 Å", "host_atoms_that_moved_over_0.3_bonds": 0, "Lowdin_charge_e": -0.25, "moment_added_to_the_cell_muB": 0.0, "charge_correction_eV": 0.07, "atoms": ["B 0.00 0.00 0.00", "C 1.68 0.43 0.00", "C -0.84 0.44 1.46", "C -0.84 0.44 -1.46", "Si 0.94 1.15 -1.63", "Si 0.94 1.15 1.64", "Si -1.89 1.15 0.00", "Si -0.85 -1.50 -1.47", "Si -0.85 -1.50 1.47", "Si 1.70 -1.50 0.00", "C 0.91 -2.13 -1.58", "C 0.91 -2.13 1.58", "C -1.82 -2.13 0.00"]}}, "notes_on_the_results": {"doubts": ["With the guest taken out again, the dislocation relaxed up to 0.37 eV below the clean cell in r²SCAN. In every method such a fall is taken off the binding of each state whose core has changed in that way, which the main one's hasn't. A state that is only about halfway there is unsure by the whole fall, and a level includes any difference between its two charges' falls."]}, "run_times": ["r²SCAN relaxation of the host alone in the dipole's cell, with a search for lower electronic states, in our DFT code (896 atoms): 529 s on 32 vCPUs (AMD EPYC).", "a search of a defect's sites and shapes, with the learned potential PET-MAD, 2 runs (896 atoms): 539 to 705 s each on 16 vCPUs (AMD EPYC).", "r²SCAN relaxation of the defect in the dipole's cell, with a search for lower electronic states, in our DFT code, 20 runs (897 atoms): 33 to 311 s each on one H100.", "relaxations with a learned potential, and not DFT, 19 runs (897 atoms): 14 to 38 s each on one shared H100.", "r²SCAN relaxation of the host after the guest has left, in the dipole's cell, with a search for lower electronic states, in our DFT code, 5 runs (896 atoms): 34 to 51 s each on one H100.", "HSE06 single point of the defect in the dipole's cell, with a search for lower electronic states, in our DFT code, 4 runs (897 atoms): 59 to 88 s each on one H100.", "HSE06 single point of the host alone in the dipole's cell, with a search for lower electronic states, in our DFT code (896 atoms): 61 s on one H200.", "HSE06 single point of the host after the guest has left, in the dipole's cell, with a search for lower electronic states, in our DFT code, 3 runs (896 atoms): 60 to 69 s each on one H100.", "r²SCAN relaxation of carriers that the clean core traps, in the dipole's cell, with a search for lower electronic states, in our DFT code, 2 runs (896 atoms): 3,020 to 3,118 s each on 32 vCPUs (AMD EPYC).", "dielectric-dependent r²SCAN hybrid single point of the defect in the dipole's cell, with a search for lower electronic states, in our DFT code (897 atoms): 84 s on one H100.", "dielectric-dependent r²SCAN hybrid single point of the host alone in the dipole's cell, with a search for lower electronic states, in our DFT code (896 atoms): 83 s on one H100.", "r²SCAN relaxation of the host alone in the perfect supercell, with a search for lower electronic states, in our DFT code (896 atoms): 455 s on 32 vCPUs (AMD EPYC).", "r²SCAN relaxation of the defect in the perfect supercell, with a search for lower electronic states, in our DFT code, 31 runs (897 atoms): 32 to 83 s each on one H100.", "HSE06 single point of the defect in the perfect supercell, with a search for lower electronic states, in our DFT code, 4 runs (897 atoms): 61 to 62 s each on one H100.", "HSE06 single point of the host alone in the perfect supercell, with a search for lower electronic states, in our DFT code (896 atoms): 61 s on one H200.", "dielectric-dependent r²SCAN hybrid single point of the defect in the perfect supercell, with a search for lower electronic states, in our DFT code (897 atoms): 85 s on one H100.", "dielectric-dependent r²SCAN hybrid single point of the host alone in the perfect supercell, with a search for lower electronic states, in our DFT code (896 atoms): 88 s on one H100."]}